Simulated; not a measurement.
{"formula": "Ge2S3", "space_group": "Pnma", "property": "electronic permittivity and Born charges", "method": {"name": "HSE06 perturbation theory, with the ions held, on the structure from r²SCAN+rVV10", "program": "dft", "known_error": "In our tests of HSE06 on 19 crystals without moments, the electronic permittivity was typically 2% from the measured one, and at worst 35% too low."}, "notes": ["Those differ slightly, which adds to the error of any difference between the runs, and can by itself fail a check.", "The structure's stability wasn't tested in HSE06."], "caution": "Some of these results are doubtful; see the notes after them.", "structure": {"cell": {"a": 8.741, "b": 3.472, "c": 13.639}, "sites": [["Ge", "4c", 0.0546, 0.25, 0.1631], ["Ge", "4c", 0.1523, 0.25, 0.5518], ["S", "4c", 0.025, 0.25, 0.3962], ["S", "4c", 0.1759, 0.25, -0.0011], ["S", "4c", 0.2664, 0.25, 0.709]], "relaxed_in": "r²SCAN+rVV10", "starting_structure": "a guess, made by putting other elements into another crystal's structure, and relaxing or resizing it with learned potentials"}, "values": {"electronic_permittivity": null, "refractive_index": null, "principal_refractive_indices": null, "birefringence": null, "reflectance_below_the_gap": null, "electronic_polarisability_Å3_per_formula_unit": null, "electronic_permittivity_tensor": null, "born_charges_e": null}, "ground_state": {"method": "r²SCAN+rVV10", "program": "dft", "energy_above_hull_meV_per_atom": 83, "magnetic_order": "none"}, "notes_on_the_results": {"notes": ["The numbers that follow are only as calculated, and are too unsure to count as results. The response to a field didn't converge with the k-points of our usual mesh, and no finer one was run.", "Electronic permittivity ε∞, with the ions held: 7.62 along a, 8.56 along b and 7.02 along c, with a mean of 7.73. Well below the gap and above the vibrations, the mean gives a refractive index of 2.781, and the birefringence is 0.276.", "Born charges in e, as means over directions: Ge1 +2.34 (principal values +1.77, +2.59 and +2.68), Ge2 +3.91 (principal values +1.99, +4.60 and +5.15), S1 −2.07 (principal values −2.49, −2.15 and −1.56), S2 −2.22 (principal values −2.65, −2.48 and −1.52), S3 −1.97 (principal values −2.85, −2.04 and −1.02).", "Where the gap without exact exchange is narrow or closed, as it is here, HSE06's electronic permittivity can be far off.", "The remaining notes are on the crystal's structure and ground state.", "At its size, the gap in r²SCAN+rVV10 is typically 20 to 40% too narrow, by our tests, and can be under half the real one."]}, "run_times": {"this_property": ["HSE06 single point (20 atoms, 20 k-points): 21 s on 16 vCPUs (Intel Xeon).", "HSE06 DFPT permittivity and Born charges with their ground state (20 atoms, 20 k-points): 15 min on 32 vCPUs (AMD EPYC).", "r²SCAN DFPT permittivity and Born charges with their ground state (20 atoms, 20 k-points): 73 s on 16 vCPUs (AMD EPYC).", "r²SCAN DFPT permittivity and Born charges with their ground state (20 atoms, 96 k-points, further k-points of its own for the field's response): 2.4 min on 16 vCPUs (AMD EPYC).", "Together these used 8.9 vCPU-hours."]}}